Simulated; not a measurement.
{"formula": "C12H32Er2O22", "space_group": "P-1", "property": "electric field gradients and quadrupole couplings", "method": {"name": "r²SCAN+rVV10", "program": "our DFT code", "known_error": "In our tests on 74 crystals, 83 quadrupole couplings of various elements lay typically 10% from the measured ones, and within 25% four times in five, though small ones can be far off."}, "notes": ["The gradients are for atoms at rest. Vzz is the tensor's principal value of largest size. A coupling is the size of eQVzz/h, for the isotope's tabulated quadrupole moment Q (Stone, IAEA, INDC(NDS)-0833, 2021). A site's number counts its element's sites in the structure's order.", "Our tests had no ²H. Where water or a CH₃, NH₃ or NH₄ group turns, a measured coupling is an average, and can be far smaller.", "Any hyperfine field from the 4f moments of Er is left out.", "The remaining notes are on the crystal's structure and ground state.", "Er is calculated as trivalent, with its 4f electrons held in the core, so their moment and levels are left out. Its PAW file is pslibrary's, regenerated with an added f projector that was set by agreement with VASP.", "The gap in r²SCAN+rVV10 is usually too narrow, but the 4f levels that are left out, above all Pr's and Tb's, can really lie inside a wide gap, and make the real one narrower still."], "caution": "Some of these results are doubtful; see the notes after them.", "values": {"sites": {"Er": {"Vzz_1e21_V_per_m2": null}, "H1": {"Vzz_1e21_V_per_m2": 3.08, "asymmetry": 0.12, "isotope": "2H", "quadrupole_coupling_size_MHz": 0.213, "highest_NQR_line_MHz": 0.166}, "H2": {"Vzz_1e21_V_per_m2": 2.85, "asymmetry": 0.15, "isotope": "2H", "quadrupole_coupling_size_MHz": 0.197, "highest_NQR_line_MHz": 0.155}, "H3": {"Vzz_1e21_V_per_m2": 2.7, "asymmetry": 0.02, "isotope": "2H", "quadrupole_coupling_size_MHz": 0.187, "highest_NQR_line_MHz": 0.141}, "H4": {"Vzz_1e21_V_per_m2": 3.31, "asymmetry": 0.12, "isotope": "2H", "quadrupole_coupling_size_MHz": 0.229, "highest_NQR_line_MHz": 0.178}, "H5": {"Vzz_1e21_V_per_m2": 3.44, "asymmetry": 0.12, "isotope": "2H", "quadrupole_coupling_size_MHz": 0.237, "highest_NQR_line_MHz": 0.185}, "H6": {"Vzz_1e21_V_per_m2": 2.81, "asymmetry": 0.05, "isotope": "2H", "quadrupole_coupling_size_MHz": 0.194, "highest_NQR_line_MHz": 0.148}, "H7": {"Vzz_1e21_V_per_m2": 2.65, "asymmetry": 0.04, "isotope": "2H", "quadrupole_coupling_size_MHz": 0.183, "highest_NQR_line_MHz": 0.139}, "H8": {"Vzz_1e21_V_per_m2": 2.95, "asymmetry": 0.11, "isotope": "2H", "quadrupole_coupling_size_MHz": 0.204, "highest_NQR_line_MHz": 0.158}, "H9": {"Vzz_1e21_V_per_m2": 2.81, "asymmetry": 0.04, "isotope": "2H", "quadrupole_coupling_size_MHz": 0.194, "highest_NQR_line_MHz": 0.148}, "H10": {"Vzz_1e21_V_per_m2": 2.97, "asymmetry": 0.13, "isotope": "2H", "quadrupole_coupling_size_MHz": 0.205, "highest_NQR_line_MHz": 0.161}, "H11": {"Vzz_1e21_V_per_m2": 3.48, "asymmetry": 0.13, "isotope": "2H", "quadrupole_coupling_size_MHz": 0.241, "highest_NQR_line_MHz": 0.188}, "H12": {"Vzz_1e21_V_per_m2": 3.96, "asymmetry": 0.1, "isotope": "2H", "quadrupole_coupling_size_MHz": 0.274, "highest_NQR_line_MHz": 0.213}, "H13": {"Vzz_1e21_V_per_m2": 3.65, "asymmetry": 0.11, "isotope": "2H", "quadrupole_coupling_size_MHz": 0.252, "highest_NQR_line_MHz": 0.196}, "H14": {"Vzz_1e21_V_per_m2": 3.96, "asymmetry": 0.08, "isotope": "2H", "quadrupole_coupling_size_MHz": 0.274, "highest_NQR_line_MHz": 0.211}, "H15": {"Vzz_1e21_V_per_m2": 2.68, "asymmetry": 0.06, "isotope": "2H", "quadrupole_coupling_size_MHz": 0.185, "highest_NQR_line_MHz": 0.142}, "H16": {"Vzz_1e21_V_per_m2": 2.7, "asymmetry": 0.04, "isotope": "2H", "quadrupole_coupling_size_MHz": 0.186, "highest_NQR_line_MHz": 0.142}, "C1": {"Vzz_1e21_V_per_m2": 4.19, "asymmetry": 0.55}, "C2": {"Vzz_1e21_V_per_m2": 0.83, "asymmetry": 0.67}, "C3": {"Vzz_1e21_V_per_m2": 4.34, "asymmetry": 0.46}, "C4": {"Vzz_1e21_V_per_m2": 0.85, "asymmetry": 0.68}, "C5": {"Vzz_1e21_V_per_m2": 0.97, "asymmetry": 0.61}, "C6": {"Vzz_1e21_V_per_m2": 4.3, "asymmetry": 0.46}, "O1": {"Vzz_1e21_V_per_m2": -11.8, "asymmetry": 0.44, "Vzz_axis": "at 86° to its shortest bond (to C)", "isotope": "17O", "quadrupole_coupling_size_MHz": 7.3, "highest_NQR_line_MHz": 2.12}, "O2": {"Vzz_1e21_V_per_m2": 10.7, "asymmetry": 0.9, "Vzz_axis": "towards a neighbouring C", "isotope": "17O", "quadrupole_coupling_size_MHz": 6.6, "highest_NQR_line_MHz": 1.77}, "O3": {"Vzz_1e21_V_per_m2": -12.6, "asymmetry": 0.73, "Vzz_axis": "at 88° to the line to its nearest atom, an H", "isotope": "17O", "quadrupole_coupling_size_MHz": 7.77, "highest_NQR_line_MHz": 2.15}, "O4": {"Vzz_1e21_V_per_m2": -10.6, "asymmetry": 0.78, "Vzz_axis": "at 88° to its shortest bond (to C)", "isotope": "17O", "quadrupole_coupling_size_MHz": 6.57, "highest_NQR_line_MHz": 1.8}, "O5": {"Vzz_1e21_V_per_m2": -11.6, "asymmetry": 0.89, "Vzz_axis": "at 88° to the line to its nearest atom, an H", "isotope": "17O", "quadrupole_coupling_size_MHz": 7.17, "highest_NQR_line_MHz": 1.93}, "O6": {"Vzz_1e21_V_per_m2": -12.9, "asymmetry": 0.87, "Vzz_axis": "at 89° to the line to its nearest atom, an H", "isotope": "17O", "quadrupole_coupling_size_MHz": 7.97, "highest_NQR_line_MHz": 2.15}, "O7": {"Vzz_1e21_V_per_m2": -12.8, "asymmetry": 0.8, "Vzz_axis": "at 86° to the line to its nearest atom, an H", "isotope": "17O", "quadrupole_coupling_size_MHz": 7.94, "highest_NQR_line_MHz": 2.17}, "O8": {"Vzz_1e21_V_per_m2": -13.3, "asymmetry": 0.86, "Vzz_axis": "at 87° to the line to its nearest atom, an H", "isotope": "17O", "quadrupole_coupling_size_MHz": 8.24, "highest_NQR_line_MHz": 2.23}, "O9": {"Vzz_1e21_V_per_m2": -10.7, "asymmetry": 0.8, "Vzz_axis": "at 88° to its shortest bond (to C)", "isotope": "17O", "quadrupole_coupling_size_MHz": 6.63, "highest_NQR_line_MHz": 1.81}, "O10": {"Vzz_1e21_V_per_m2": -11.4, "asymmetry": 0.7, "Vzz_axis": "at 87° to its shortest bond (to C)", "isotope": "17O", "quadrupole_coupling_size_MHz": 7.07, "highest_NQR_line_MHz": 1.96}, "O11": {"Vzz_1e21_V_per_m2": -11.8, "asymmetry": 0.6, "Vzz_axis": "at 87° to its shortest bond (to C)", "isotope": "17O", "quadrupole_coupling_size_MHz": 7.28, "highest_NQR_line_MHz": 2.06}}}, "structure": {"cell": {"a": 6.387, "b": 9.5, "c": 10.3, "alpha": 78.86, "beta": 89.77, "gamma": 69.86}, "sites": [["Er", "2i", 0.1178, 0.3739, 0.1795], ["H", "2i", -0.0248, 0.1638, 0.3734], ["H", "2i", 0.1274, 0.2179, 0.4603], ["H", "2i", 0.0931, 0.8539, 0.1535], ["H", "2i", 0.102, 0.2993, 0.6418], ["H", "2i", 0.2038, 0.0105, 0.626], ["H", "2i", 0.2351, 0.9825, 0.9563], ["H", "2i", 0.2821, 0.5113, 0.5701], ["H", "2i", 0.3548, 0.1841, 0.6358], ["H", "2i", 0.3203, 0.685, 0.1644], ["H", "2i", 0.345, 0.4559, 0.8924], ["H", "2i", 0.3058, 0.9131, 0.4277], ["H", "2i", 0.3411, 0.9869, 0.2855], ["H", "2i", 0.3551, 0.5728, 0.7638], ["H", "2i", 0.3624, 0.839, 0.6476], ["H", "2i", 0.3174, 0.6582, 0.4514], ["H", "2i", 0.4413, 0.9062, 0.0874], ["C", "2i", 0.0857, 0.7323, 0.0018], ["C", "2i", 0.2119, 0.7843, 0.0938], ["C", "2i", 0.2924, 0.4744, 0.3764], ["C", "2i", 0.3439, 0.8753, 0.0178], ["C", "2i", 0.3746, 0.5335, 0.4834], ["C", "2i", 0.4949, 0.2124, 0.0695], ["O", "2i", 0.0389, 0.8004, 0.8832], ["O", "2i", 0.0239, 0.6174, 0.0444], ["O", "2i", 0.084, 0.2173, 0.3679], ["O", "2i", 0.0865, 0.5278, 0.3392], ["O", "2i", 0.194, 0.2027, 0.6177], ["O", "2i", 0.2281, 0.9134, 0.5982], ["O", "2i", 0.265, 0.5142, 0.8058], ["O", "2i", 0.3644, 0.8887, 0.3437], ["O", "2i", 0.4242, 0.3584, 0.0434], ["O", "2i", 0.4227, 0.3722, 0.3204], ["O", "2i", 0.4202, 0.144, 0.1657]], "relaxed_in": "r²SCAN+rVV10", "starting_structure": "a measured one from the Crystallography Open Database"}, "ground_state": {"method": "r²SCAN+rVV10", "program": "our DFT code", "energy_above_hull_meV_per_atom": 56, "magnetic_order_without_4f_moments": "none"}, "notes_on_the_results": {"notes": ["In 10²¹ V/m², Vzz comes out as +5.64 (asymmetry 0.66) at Er. That isn't given as a value, since the 4f electrons are frozen as a round shell, which leaves out their own gradient.", "By Löwdin's projections, O6's p orbital along the axis of Vzz holds 1.90 electrons, and the two across it 1.57 each on average; O7's p orbital along the axis of Vzz holds 1.91 electrons, and the two across it 1.57 each on average; O8's p orbital along the axis of Vzz holds 1.92 electrons, and the two across it 1.57 each on average. These counts move charge from anions to cations, so they compare only between sites with like neighbours, and to about 0.03 electron. In our tests such counts followed large changes of a gradient, but not always those of about 10%.", "Where the asymmetry is near 1, Vzz's sign and axis say little.", "The remaining notes are on the crystal's structure and ground state.", "Its volume ends 8% smaller than in the measured structure from which it began. The calculation leaves out thermal and zero-point expansion."]}, "run_times": {"this_property": ["Our DFT code, r²SCAN+rVV10 single point with electric field gradients (68 atoms, 72 k-points): 37 s on 16 vCPUs (AMD EPYC).", "Our DFT code, r²SCAN+rVV10 single point (68 atoms, 72 k-points): 59 s on 16 vCPUs (AMD EPYC).", "Together these used 26 vCPU-minutes."]}}